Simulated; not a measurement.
{"formula": "In3O2F5", "space_group": "Pnma", "property": "relaxed structure and formation energy", "method": {"name": "r²SCAN", "program": "dft", "known_error": "On oxides and halides in our tests, it missed measured formation enthalpies by 0.07 eV per atom and volumes by 1% on average. Its competing phases and elements may have used any of our builds. Put on one zero, their energies agreed within 0.13 meV per atom in nine of ten, but about one magnetic run in fifty ended in another state."}, "notes": ["A learned potential took the relaxation's first steps, and DFT finished it. No distortion of lower symmetry was looked for, except any that an order of spins or orbitals brings, so the crystal may be unstable against one.", "The hull is built from a list of measured and predicted phases of these elements, in the same method. Most of those were relaxed by a learned potential and then loosely by DFT, which in a few left the potential's cell as it was.", "A label such as In1 counts that element's sites, in the structure's order.", "The formation energy is relative to tetragonal In, O₂ molecules and F₂ molecules.", "Our list of phases has no other structure of this formula, so none was compared.", "The gap of an oxide of Zn, Cd, In or tetravalent Sn in r²SCAN is often half the real one."], "structure": {"cell": {"a": 5.444, "b": 16.802, "c": 5.109}, "sites": [["In", "4c", 0.2317, 0.25, 0.0481], ["In", "8d", 0.1665, 0.0961, 0.4598], ["O", "8d", 0.0443, 0.6682, 0.7979], ["F", "4c", 0.0937, 0.25, 0.6574], ["F", "8d", 0.1238, 0.5132, 0.7107], ["F", "8d", 0.1657, 0.6214, 0.3194]], "relaxed_in": "r²SCAN", "before_relaxation": {"source": "a guess, made by putting other elements into another crystal's structure, and relaxing or resizing it with learned potentials", "space_group": "Pnma", "cell": {"a": 5.449, "b": 16.833, "c": 5.1}, "sites": [["In", "4c", 0.2305, 0.25, 0.0472], ["In", "8d", 0.1646, 0.096, 0.4598], ["O", "8d", 0.0465, 0.6685, 0.7983], ["F", "4c", 0.0938, 0.25, 0.6549], ["F", "8d", 0.1226, 0.5136, 0.711], ["F", "8d", 0.1681, 0.6209, 0.3208]]}}, "values": {"formation_energy_eV_per_atom": -2.495, "energy_above_hull_meV_per_atom": 9, "cohesive_energy_eV_per_atom": 4.22, "band_gap_eV": 2.11, "gap_is_direct": false, "least_direct_gap_eV": 2.13, "density_g_per_cm3": 6.7, "volume_Å3_per_atom": 11.68, "magnetic_order": "none", "dimensions_of_bonding": 3, "is_polar": false, "nearest_neighbours_Å": {"In–F": 2.1, "In–O": 2.13}, "neighbours": {"In1": "4 F (1 at 2.13, 1 at 2.23 and 2 at 2.52 Å) and 4 O (2 at 2.18 and 2 at 2.24 Å)", "In2": "5 F at 2.10 to 2.28 Å and 2 O at 2.13 and 2.15 Å [1 more F at 2.80 Å]", "O": "4 In at 2.13 to 2.24 Å", "F1": "2 In at 2.13 and 2.23 Å (139° apart)", "F2": "3 In (1 at 2.21, 1 at 2.25 and 1 at 2.28 Å)", "F3": "3 In (1 at 2.10, 1 at 2.17 and 1 at 2.52 Å, the nearest two 141° apart)"}, "shortest_distances_of_other_pairs_Å": {"In–In": 3.35}, "lowest_mixture_of_other_formulas": [{"formula": "InOF", "space_group": "Fddd", "share_of_atoms": 0.6, "formation_energy_eV_per_atom": -2.304, "structure_is_from": "the Materials Project"}, {"formula": "InF3", "space_group": "R-3c", "share_of_atoms": 0.4, "formation_energy_eV_per_atom": -2.804, "structure_is_from": "the Materials Project"}], "energy_above_that_mixture_meV_per_atom": 9}, "notes_on_the_results": {"notes": ["Through its 4 O and 4 F, In1 shares edges with 6 In, and corners with 6 In. Through its 2 O and 5 F, In2 shares edges with 5 In, and corners with 6 In.", "The relaxed crystal is itself among the listed phases, one built by analogy with a form of Bi₃O₂F₅.", "No moments survive from a start with parallel spins.", "The band gap is indirect, from the zone-boundary point k = (0, 0, 0.5) to Γ. The least direct gap lies at Γ. Here k is in the reciprocal axes of the conventional cell."]}, "run_times": {"relaxation_and_ground_state": ["The learned potential PET-MAD, first guess at the structure, which DFT may not use (40 atoms): 14 s on 4 vCPUs (AMD EPYC).", "r²SCAN single point (40 atoms, 18 k-points, spin-polarised): 30 s on 4 vCPUs (AMD EPYC).", "r²SCAN single point (40 atoms, 100 k-points): 17 s on 16 vCPUs (AMD EPYC).", "r²SCAN relaxation (40 atoms, 18 k-points, 5 steps): 10 s on 16 vCPUs (AMD EPYC).", "r²SCAN single point with band energies, 2 runs (40 atoms, 18 k-points): 12 s (bands at 16 k-points) and 17 s (bands at 43 k-points) on 16 vCPUs (AMD EPYC).", "Together these used 18 vCPU-minutes."]}}